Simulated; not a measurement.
{"formula": "CaIrGe", "space_group": "Pnma", "property": "relaxed structure and formation energy", "method": {"name": "r²SCAN", "program": "our DFT code", "known_error": "On alloys and other crystals with few anions or none in our tests, it missed measured formation enthalpies by 0.05 eV per atom and volumes by 1.5% on average. Its competing phases and elements may have used any of our builds. Put on one zero, their energies agreed within 0.13 meV per atom in nine of ten, but about one magnetic run in fifty ended in another state."}, "notes": ["A learned potential took the relaxation's first steps, and DFT finished it. No distortion of lower symmetry was looked for, except any that an order of spins or orbitals brings, so the crystal may be unstable against one.", "The values with spin–orbit coupling rest on a further run, with no atom moved. All the others leave it out. In our tests on six compounds, our DFT code and VASP differed by 0.01 eV per atom on average in the coupling's effect on the formation energy.", "The hull is built from a list of measured and predicted phases of these elements, in the same method. Most of those were relaxed by a learned potential and then loosely by DFT, which in a few left the potential's cell as it was.", "In our tests the cohesive energies of 22 transition metals missed by 0.4 eV per atom on average, and a compound carries its elements' errors in proportion.", "The states at the Fermi level are averaged over about 0.1 eV.", "The formation energy is relative to fcc Ca, fcc Ir and diamond Ge."], "structure": {"cell": {"a": 7.209, "b": 4.339, "c": 7.206}, "sites": [["Ca", "4c", 0.0029, 0.25, 0.1801], ["Ir", "4c", 0.349, 0.25, 0.9311], ["Ge", "4c", 0.1949, 0.25, 0.6109]], "relaxed_in": "r²SCAN", "before_relaxation": {"source": "a calculated one from the Alexandria database", "space_group": "Pnma", "cell": {"a": 7.24, "b": 4.377, "c": 7.285}, "sites": [["Ca", "4c", 0.0025, 0.25, 0.1813], ["Ir", "4c", 0.3475, 0.25, 0.9312], ["Ge", "4c", 0.1958, 0.25, 0.6105]]}}, "values": {"formation_energy_eV_per_atom": -0.728, "energy_above_hull_meV_per_atom": 26, "cohesive_energy_eV_per_atom": 5.09, "band_gap_eV": 0.0, "states_at_fermi_level_per_eV_per_atom": 0.47, "unenhanced_sommerfeld_coefficient_mJ_per_K2_per_mol_of_atoms": 1.12, "density_g_per_cm3": 8.99, "volume_Å3_per_atom": 18.78, "magnetic_order": "none", "formation_energy_with_spin_orbit_eV_per_atom": -0.715, "band_gap_with_spin_orbit_eV": 0.0, "states_at_fermi_level_with_spin_orbit_per_eV_per_atom": 0.47, "dimensions_of_bonding": 3, "is_polar": false, "nearest_neighbours_Å": {"Ir–Ge": 2.51, "Ca–Ge": 3.0}, "neighbours": {"Ca": "6 Ge at 3.00 to 3.40 Å, 6 Ir at 3.01 to 3.43 Å and 2 Ca at 3.38 Å", "Ir": "4 Ge (1 at 2.51, 2 at 2.55 and 1 at 2.56 Å), 6 Ca at 3.01 to 3.43 Å and 2 Ir at 3.23 Å", "Ge": "4 Ir (1 at 2.51, 2 at 2.55 and 1 at 2.56 Å) and 6 Ca at 3.00 to 3.40 Å"}, "shortest_distances_of_other_pairs_Å": {"Ge–Ge": 3.89}, "lowest_mixture_of_other_formulas": [{"formula": "Ca3Ir4Ge4", "space_group": "I-43m", "share_of_atoms": 0.611, "formation_energy_eV_per_atom": -0.747, "structure_is_from": "the Materials Project"}, {"formula": "Ca3Ir2Ge2", "space_group": "Pbcm", "share_of_atoms": 0.389, "formation_energy_eV_per_atom": -0.767, "structure_is_from": "Alexandria"}], "energy_above_that_mixture_meV_per_atom": 26}, "notes_on_the_results": {"notes": ["Another structure of this formula, one from Alexandria in space group P4/nmm, lies 2 meV per atom below the crystal, which counts as a tie, and its volume is about 8% larger.", "No lower state came from starting with parallel or opposed spins."]}, "run_times": {"relaxation_and_ground_state": ["The learned potential PET-MAD, first guess at the structure, which DFT may not use (12 atoms): 11 s on 4 vCPUs (Intel Xeon).", "Our DFT code, r²SCAN single point, 8 runs (12 atoms): from 11 s (160 k-points, light settings) to 33 s (160 k-points, spin-polarised, light settings) on 4 vCPUs, summing to 2.9 min.", "Our DFT code, r²SCAN single point, 4 runs: from 7 s (12 atoms, 400 k-points) to 19 s (24 atoms, 72 k-points, spin-polarised, light settings) on 16 vCPUs (AMD EPYC), summing to 54 s.", "Our DFT code, r²SCAN relaxation (12 atoms, 168 k-points, 5 steps): 11 s on 16 vCPUs (AMD EPYC).", "Our DFT code, r²SCAN single point with band energies (12 atoms, 192 k-points, bands at 198 k-points): 10 s on 16 vCPUs (AMD EPYC).", "Our DFT code, r²SCAN single point with density of states (12 atoms, 108 k-points, 864-point k-mesh for the density of states): 15 s on 16 vCPUs (AMD EPYC).", "Our DFT code, r²SCAN+SOC single point with density of states (12 atoms, 108 k-points, 864-point k-mesh for the density of states): 43 s on 16 vCPUs (AMD EPYC).", "Together these used 48 vCPU-minutes."]}}